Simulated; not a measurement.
{"property": "binding energies and charge levels of a defect pair", "host": "litharge-type SnO", "formula": "SnO", "space_group": "P4/nmm", "defect": "Ga on a site of Sn next to N on a site of O", "symbol": "Ga_Sn–N_O", "method": "The defects' values and the gaps are calculated by DFT, and not measured. The main ones are the hybrid HSE06's, with r²SCAN's beside them where those were obtained. The program is the DFT code, a plane-wave PAW code, at 420 eV, with one mean-value k-point in each supercell. In every functional the cell is held at r²SCAN's lattice, and the host's sites and the distances between them are r²SCAN's. At each charge r²SCAN relaxed many starts in the small cell (sites, bonds made or broken, spins and random moves), and the best of those in the main cell. HSE06 then relaxed the best few at the charges that might be stable, with further starts where a carrier might settle on one atom. Charged cells have Kumagai and Oba's correction (Phys. Rev. B 89, 195205), by our own code, with the static permittivity. Band edges are the perfect crystal's in the same functional, a hybrid's from a coarse mesh plus r²SCAN's change to a fine one, and they aren't shifted to the measured gap. As a check of the size, r²SCAN's lowest structures were relaxed again in the large cell. There is no spin–orbit coupling, dispersion term or vibrational energy. Each run's spin is collinear and fixed. Open shells with no net spin were tried only on dangling bonds in a covalent crystal, or where some moments had turned over by themselves. Holes on separate anions were mostly tried only with parallel spins, so their net spin is undecided.", "known_error": "Against 60 measured levels of pairs, most of them in Si and none a deep one in an oxide, this method's HSE06 missed by 0.09 eV on average and by at most 0.42, so close levels or spins may be in the wrong order, and 14 of the 60 came out metastable or at or beyond a band's edge. Against 18 measured binding energies HSE06 missed by 0.21 eV on average and by at most 0.74, nearly always binding too strongly. Other functionals' values weren't checked against measurements. Levels in wide-gap oxides and nitrides are probably less sure, since they move with the share of exact exchange. The large cell moved about 95% of r²SCAN's levels and bindings by 0.09 eV or less, though it tends to move a layered host's further. Searching 61 defects again, with three times the random moves, found a lower state in HSE06 for 5 of them, by 0.2 to 0.5 eV, and at 7 of 183 stable charges.", "definitions": "The two parts are nearest neighbours of their kinds of site, and an interstitial lies beside its partner or on an atom beside it. A binding energy is the separate parts' energy less the pair's, so it's positive where they attract. At a fixed charge the parts share it in the cheapest way that their counted states allow, which may leave a hole (h⁺) or an electron (e⁻) to the crystal. At a given Fermi level each has its own stable charge, and electrons come and go at that level. A neutral defect is the lowest of its neutral state and its charged ones with their carriers given to the crystal, at the band's edge or self-trapped. Each charge has the lowest sites, shape and spin that were found for it, so a level may join states on unlike sites. Levels are thermodynamic. Stable charges, structures and unlabelled values are HSE06's. A level at or just beyond an edge is of a localised state, and may lie inside the real gap, above all where HSE06's is too narrow. Another functional's values are for the same charges, from its own valence band, and may lie outside its own gap. They're left out where no such state was obtained in it, or its lowest isn't counted. A state isn't counted if a carrier has over 30% of its weight spread on the far half of the atoms, so shallow, hydrogen-like levels are missing, and such a donor or acceptor shows as charged across the gap. Nor is one in which the host breaks down at an extreme charge, by joining its anions with more holes than the parts bring or by further atoms leaving their sites, though most that have a milder charge's shape do count, as do most pairs with v_O at +2. Such states weren't searched in full. A state's energy is its cell's less the perfect cell's, with its electrons exchanged at the valence band's top and no reservoir for its atoms. Its nearest atoms are in Å from its middle. An atom's moment is the spin in its share of the cell, which can be a neighbour's dangling bond's. A small v is a vacancy.", "notes_with_values_in_HSE06_unless_they_name_another_method": [], "band_gap_eV": {"HSE06": 0.61, "r2SCAN": 0.37}, "binding_energies": {"at_fixed_charge": [{"reaction": "Ga_Sn(+1) + N_O(-1) → Ga_Sn–N_O(0)", "binding_eV": {"HSE06": 0.49}}, {"reaction": "Ga_Sn(-1) + N_O(-1) → Ga_Sn–N_O(-2)", "binding_eV": {"HSE06": -0.3, "r2SCAN": -0.31, "r2SCAN_in_the_large_cell": -0.3}}], "by_fermi_level_in_HSE06": [{"fermi_level": "the valence band's top", "reaction": "Ga_Sn(+1) + N_O(-1) → Ga_Sn–N_O(0)", "binding_eV": {"HSE06": 0.49}}, {"fermi_level": "mid-gap", "reaction": "Ga_Sn(-1) + N_O(-1) → Ga_Sn–N_O(0) + 2 e⁻", "binding_eV": {"HSE06": 0.27}}, {"fermi_level": "the conduction band's bottom", "reaction": "Ga_Sn(-1) + N_O(-1) → Ga_Sn–N_O(-2)", "binding_eV": {"HSE06": -0.3}}], "between_neutral_defects_in_HSE06": {"binding_eV": {"HSE06": 0.65}, "with_their_carriers_in_the_crystal": ["N_O(-1)"]}}, "stable_charges_in_HSE06": [0, -2], "charge_transition_levels": [{"transition": "(0/-2)", "above_valence_band_eV": {"HSE06": 0.59, "r2SCAN": 0.39, "r2SCAN_in_the_large_cell": 0.38}, "below_conduction_band_in_HSE06_eV": 0.02}], "levels_of_metastable_charges_between": [{"transition": "(0/-1)", "above_valence_band_eV": {"HSE06": 0.6, "r2SCAN": 0.33, "r2SCAN_in_the_large_cell": 0.33}, "below_conduction_band_in_HSE06_eV": 0.02}, {"transition": "(-1/-2)", "above_valence_band_eV": {"HSE06": 0.58, "r2SCAN": 0.45, "r2SCAN_in_the_large_cell": 0.43}, "below_conduction_band_in_HSE06_eV": 0.03}], "parts_alone": {"Ga_Sn": {"stable_charges_in_HSE06": [1, 0, -1], "charge_transition_levels": [{"transition": "(+1/0)", "above_valence_band_eV": {"HSE06": 0.16}, "below_conduction_band_in_HSE06_eV": 0.45}, {"transition": "(0/-1)", "above_valence_band_eV": {"HSE06": 0.23}, "below_conduction_band_in_HSE06_eV": 0.39}]}, "N_O": {"stable_charges_in_HSE06": [-1], "charge_transition_levels": []}}, "states": [{"method": "HSE06", "charge": 0, "stable_for_fermi_levels_eV": [0.0, 0.59], "net_spin_μB": 0, "structure": "One Ga lies 0.85 Å from a 4-fold site of Sn, with 1 N at 1.88 Å and 3 O at 1.88 to 1.97 Å. One N lies on a 4-fold site of O, with 1 Ga at 1.88 Å, 3 Sn at 2.20 to 2.21 Å and 4 O at 2.72 to 2.79 Å. Those two atoms are 1.88 Å apart.", "energy_eV": {"HSE06": 2429.059}, "of_which_Kumagai_Oba_correction_eV": 0, "nearest_atoms": ["Ga 0.00 0.92 0.19", "N 0.00 -0.92 -0.19", "O 0.00 2.77 -0.16", "O 1.92 1.01 -0.21", "O -1.92 1.01 -0.20", "Sn -0.01 -2.75 1.02", "Sn 1.91 -1.02 -1.29", "Sn -1.91 -1.02 -1.29", "O -1.96 -2.89 -0.11", "O 1.95 -2.90 -0.11"], "next_state_found": {"method": "HSE06", "higher_by_eV": {"HSE06": 0.16}, "net_spin_μB": 0, "structure": "One O lies between the sites, with 1 Ga at 1.81 Å and 1 Sn at 2.10 Å. One Ga lies 0.35 Å from a 4-fold site of Sn, with 3 O at 1.81 to 1.93 Å and 1 N at 1.92 Å. One N lies on a 4-fold site of O, with 1 Ga at 1.92 Å, 3 Sn at 2.16 to 2.24 Å and 1 O at 2.79 Å. A 4-fold site of O is empty, 3.16 Å from the O, 2.26 Å from the Ga and 2.49 Å from the N. Of the host's other atoms, these have drawn apart: Sn–O from 2.22 to 2.99 Å and Sn–O from 2.22 to 3.00 Å."}}, {"method": "HSE06", "charge": -1, "stable_for_fermi_levels_eV": null, "net_spin_μB": 1, "structure": "One Ga lies 0.34 Å from a 4-fold site of Sn, with 1 N at 1.97 Å and 3 O at 2.03 to 2.14 Å. One N lies on a 4-fold site of O, with 1 Ga at 1.97 Å, 3 Sn at 2.16 to 2.17 Å and 4 O at 2.72 to 2.80 Å. Those two atoms are 1.97 Å apart. Its largest moments, in μB, are 0.48 on Ga and 0.11 on N.", "energy_eV": {"HSE06": 2429.655}, "of_which_Kumagai_Oba_correction_eV": 0.151}, {"method": "HSE06", "charge": -2, "stable_for_fermi_levels_eV": [0.59, 0.61], "net_spin_μB": 0, "structure": "One Ga lies 0.32 Å from a 4-fold site of Sn, with 1 N at 2.02 Å and 3 O at 2.20 to 2.78 Å. One N lies on a 4-fold site of O, with 1 Ga at 2.02 Å, 3 Sn at 2.14 to 2.16 Å and 1 O at 2.76 Å. Those two atoms are 2.02 Å apart.", "energy_eV": {"HSE06": 2430.238}, "of_which_Kumagai_Oba_correction_eV": 0.473, "nearest_atoms": ["Ga 0.82 0.05 -0.58", "N -0.82 -0.05 0.58", "Sn -2.69 -0.05 -0.47", "Sn -0.76 1.74 1.76", "Sn -0.76 -1.85 1.76", "O 1.18 1.84 0.65", "O 1.18 -2.08 0.78", "O 3.22 -0.09 0.83", "O -2.83 -1.98 0.64", "O -2.81 1.91 0.69"], "next_state_found": {"method": "HSE06", "higher_by_eV": {"HSE06": 0.4}, "net_spin_μB": 0, "structure": "One O lies between the sites, with 1 Ga at 1.80 Å and 1 Sn at 2.09 Å. One Ga lies 0.31 Å from a 4-fold site of Sn, with 3 O at 1.80 to 1.95 Å and 1 N at 1.90 Å. One N lies 0.31 Å from a 4-fold site of O, with 1 Ga at 1.90 Å, 3 Sn at 2.16 to 2.24 Å and 1 O at 2.75 Å. A 4-fold site of O is empty, 3.10 Å from the O, 2.18 Å from the Ga and 2.38 Å from the N. Of the host's other atoms, these have drawn apart: Sn–O from 2.22 to 3.03 Å and Sn–O from 2.22 to 3.01 Å."}}], "search": {"charges_tried": [-4, -3, -2, -1, 0, 1, 2], "r2SCAN_relaxations_in_the_small_cell": 357, "r2SCAN_relaxations_in_the_main_cell": 37, "HSE06_relaxations": 6}, "host_crystal": {"lattice": "relaxed in r²SCAN", "primitive_cell_Å": ["3.8076 0.0000 0.0000", "0.0000 3.8076 0.0000", "0.0000 0.0000 4.9395"], "atoms_Å": ["Sn 0.9519 0.9519 1.1471", "Sn 2.8557 2.8557 3.7924", "O 2.8557 0.9519 0.0000", "O 0.9519 2.8557 0.0000"], "static_permittivity_in_r2SCAN_xx_yy_zz": [20.8, 20.8, 11.6], "supercells": {"small": {"atoms": 72, "nearest_image_Å": 11.3}, "main": {"atoms": 120, "nearest_image_Å": 13, "matrix": [[-1, -2, 2], [2, 1, 2], [-2, 3, 0]], "k_point": [0.23, -0.23, -0.25]}, "large": {"atoms": 240, "nearest_image_Å": 17}}}, "run_times": ["search of many r²SCAN relaxations, four at a time, in the small cell, 10 runs (72 atoms): 688 to 1,849 s each on 16 vCPUs (AMD EPYC, Intel Xeon).", "r²SCAN relaxation, in the main cell, 44 runs: 53 to 274 s each on 8 vCPUs (AMD EPYC, Intel Xeon).", "HSE06 band edges, in the primitive cell (4 atoms): 7 s on 32 vCPUs (AMD EPYC).", "r²SCAN band edges, in the primitive cell, 2 runs (4 atoms): 6 to 8 s each on 32 vCPUs (AMD EPYC).", "HSE06 relaxation, in the main cell, 7 runs: 6 to 11 s each on one H100.", "r²SCAN relaxation, in the large cell, 4 runs: 5 to 10 s each on one H100."]}